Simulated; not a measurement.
{"material": "amorphous SiO₂/largely crystalline HfO₂ with an oxide layer of 75% Sr and 25% Zr", "family": "dipole layers between amorphous silica and largely crystalline hafnia", "design": {"dopant": "Sr", "codopant": "Zr", "share": 25}, "added_cations_1e14_per_cm2": {"Sr": 5.44, "Zr": 1.81}, "method": "Learned potentials made this structure. NEP89 quenched the two films, and PET-MAD relaxed them, and then, with every mass set to 25 u, melted the middle of the stack at 5000 K, held it at 3200 K for 4.5 ps, cooled it to 1400 K in 9 ps and then to 100 K, and relaxed it. r²SCAN at 500 eV (PAW, Γ point, dipole correction) then relaxed it for up to 12 steps, towards 0.12 eV/Å. Atoms tagged 0 stayed where the potentials put them, and those tagged 2 moved as one body. The undoped stacks' and crystalline oxides' values were calculated beforehand in the DFT code, with the same PAW files. A threshold shift is the vacuum step of a blank, which is the same stack with a layer of HfO₂, less this stack's.", "check_against_measurements": "This method missed its check: for six elements, differences between mean shifts were 0.32 V off, where 0.25 was allowed and predicting no change gives 0.44. That supports a large change's direction, and not its size. The other quantities are unchecked. Measured with Sr alone, in other stacks: the most negative of five caps of unknown dose (Kirsch et al., Applied Physics Letters, 2008), whose shifts were 0.25 to 0.6 V in size (Sivasubramani et al., VLSI Symposium 2007). No measured shift was compared for Zr.", "limits": "There is no silicon channel, gate metal or fixed charge, and the layer was put at the interface by hand. The potentials have no explicit long-range electrostatics. PET-MAD's energies favour large dipoles more than r²SCAN's do, so it probably exaggerates differences between layers. The slab's free faces can set its gap. The melt's height is fixed by an assumed volume for each oxide, which the added thickness mostly repeats.", "note": "This is one small glass. Its step scatters from glass to glass by 0.6 to 1.2 V, depending on the layer, so only the mean of many is a prediction. A state's shares are as the DFT code divides it among the atoms, and another division would give other shares.", "zero_of_the_shifts": "The blank only adds HfO₂ to HfO₂, which should shift nothing, yet its vacuum step lies 0.26 ± 0.05 V from that of the stack with no layer, for an unknown cause. So the zero of these shifts is unsure by about that much, and those from the blank were mostly more negative than the measured ones.", "threshold_shift_of_all_cells_V": {"mean": -1.057, "standard_error": 0.075, "cells": 128, "mean_from_the_stack_with_no_layer": -0.793}, "r2SCAN": {"vacuum_step_hafnia_less_silica_eV": -0.369, "slab_gap_eV": 3.886, "highest_filled_state_shares": {"O": 0.93, "Si": 0.0, "Hf": 0.04, "Sr": 0.02, "Zr": 0.01}, "lowest_empty_state_shares": {"O": 0.64, "Si": 0.3, "Hf": 0.01, "Sr": 0.04, "Zr": 0.01}, "threshold_shift_V": -1.216, "largest_force_left_eV_per_angstrom": 0.092, "dopants": {"Sr": {"effective_coordination_number": 5.41, "oxygen_bond_angstrom": 2.555, "share_of_its_oxygens_on_Si": 0.47, "share_of_its_oxygens_on_Hf": 0.57}, "Zr": {"effective_coordination_number": 4.79, "oxygen_bond_angstrom": 2.047, "share_of_its_oxygens_on_Si": 0.45, "share_of_its_oxygens_on_Hf": 0.36}}, "Si_O_Si_bridges": 42, "oxygens_on_one_Si": 12, "O_O_bonds": 0}, "structure_from_the_learned_potentials": {"cell_angstrom": [10.5, 10.5, 29.0], "elements": "O O Si O O O O Si O O O Si O O O Si O Si Si O O O O O O O Si O Si Si O O O Si O O Si O Si O Si O O O O Si O O Si O Si O O O O Si O O Si O O Si Si O O Si Si O Si Si O O O Hf O Hf O Hf Hf Hf Hf Hf O O O O O Hf O O O O O O O Hf O Hf O Hf O Hf O O Hf O Hf O Hf O O O Hf O O O O Hf O O O O O Hf O Hf Hf O O O Hf O Hf O O O O Hf O Hf O O O O Sr Zr Sr O O O Sr O O O O Zr O O Sr Sr O Sr", "tags": "011101100111100111110100110110010101000001100110000011000111101100001101111222121222221211121211222122211122121111222122121211211211111122222121111111111111111111", "positions_angstrom": [[8.967, 6.445, 8.229], [10.448, 8.929, 14.731], [9.285, 2.98, 11.174], [4.929, 6.746, 9.791], [9.405, 0.626, 8.115], [5.466, 7.32, 12.038], [9.348, 4.468, 10.335], [9.169, 3.607, 6.36], [5.308, 5.463, 5.402], [7.612, 2.639, 16.765], [7.326, 9.118, 12.131], [6.473, 8.229, 11.103], [2.804, 7.47, 11.146], [7.286, 8.563, 7.993], [1.901, 3.538, 7.642], [0.375, 9.939, 13.457], [9.517, 1.493, 10.475], [2.058, 4.273, 9.078], [8.889, 0.279, 9.556], [2.788, 9.778, 9.949], [4.008, 9.13, 7.482], [3.679, 4.643, 9.107], [6.119, 5.39, 7.834], [0.86, 5.498, 8.903], [3.709, 9.394, 12.648], [7.296, 0.579, 9.599], [3.455, 10.267, 8.478], [5.647, 3.108, 13.34], [2.656, 9.096, 11.472], [6.698, 5.622, 6.282], [3.082, 10.198, 5.32], [7.711, 2.947, 11.72], [2.336, 0.606, 7.654], [8.981, 8.064, 14.979], [7.866, 4.524, 5.935], [10.193, 3.16, 12.47], [9.377, 0.523, 6.488], [7.292, 7.122, 5.927], [1.704, 3.716, 6.04], [3.676, 7.601, 5.186], [1.979, 0.696, 6.059], [1.155, 9.317, 12.153], [5.584, 9.317, 10.301], [3.804, 6.419, 7.366], [4.608, 0.813, 9.0], [8.397, 4.02, 16.301], [5.552, 1.389, 11.346], [8.884, 2.026, 6.036], [8.414, 7.812, 8.904], [9.402, 3.874, 7.946], [4.685, 5.792, 8.557], [0.396, 0.261, 5.911], [1.771, 3.567, 10.458], [0.823, 2.963, 16.432], [2.661, 4.949, 5.477], [9.754, 5.168, 8.85], [0.123, 4.007, 5.678], [7.051, 0.907, 13.468], [6.517, 2.127, 12.479], [7.28, 5.061, 15.806], [7.534, 7.332, 10.237], [7.172, 8.71, 6.359], [7.91, 10.039, 13.282], [3.807, 5.214, 11.882], [8.358, 9.813, 5.99], [4.127, 9.036, 5.865], [3.829, 6.07, 5.784], [2.122, 2.226, 5.483], [4.19, 6.582, 11.243], [5.77, 0.406, 10.055], [5.762, 9.239, 5.693], [9.226, 9.122, 9.59], [7.43, 4.405, 20.191], [7.272, 2.963, 18.752], [2.128, 4.606, 18.245], [3.929, 9.43, 22.279], [0.427, 5.549, 23.759], [2.176, 1.593, 23.382], [3.933, 8.272, 17.596], [7.424, 4.186, 22.289], [5.698, 5.93, 19.677], [2.177, 6.846, 23.387], [9.167, 5.596, 21.807], [7.429, 7.994, 23.813], [9.165, 0.345, 21.796], [0.427, 7.991, 23.809], [3.964, 9.905, 20.198], [0.426, 4.183, 22.284], [7.373, 9.446, 20.108], [8.8, 7.769, 16.574], [9.255, 2.456, 19.065], [5.68, 8.315, 21.998], [5.344, 1.877, 18.446], [2.176, 5.595, 21.803], [9.097, 4.597, 17.72], [5.391, 5.571, 16.268], [7.424, 2.741, 23.811], [7.426, 9.432, 22.279], [9.173, 3.069, 21.995], [9.255, 5.542, 19.661], [9.176, 8.316, 21.995], [0.425, 9.431, 22.28], [7.421, 0.299, 23.753], [0.14, 6.885, 19.537], [7.501, 8.376, 18.176], [0.41, 9.736, 20.199], [9.172, 1.595, 23.381], [5.675, 3.069, 21.997], [2.135, 0.239, 19.595], [5.678, 5.598, 21.805], [0.489, 0.916, 18.483], [7.321, 1.443, 20.007], [0.646, 2.954, 18.391], [2.714, 9.872, 17.924], [3.928, 0.296, 23.752], [2.178, 3.066, 21.992], [0.427, 2.739, 23.804], [9.228, 0.475, 19.629], [5.674, 0.346, 21.793], [3.927, 7.99, 23.809], [4.013, 7.049, 19.519], [2.177, 8.316, 21.995], [7.637, 6.857, 19.506], [5.678, 6.845, 23.392], [5.836, 9.598, 17.968], [3.932, 3.458, 18.367], [5.674, 1.592, 23.382], [8.732, 9.974, 17.999], [4.1, 4.477, 20.117], [0.418, 0.298, 23.752], [5.752, 0.208, 19.677], [2.524, 2.18, 19.12], [2.045, 6.161, 19.521], [8.951, 6.899, 13.921], [3.782, 6.813, 16.22], [0.381, 4.32, 20.113], [7.423, 5.549, 23.769], [9.175, 6.846, 23.391], [3.923, 2.738, 23.811], [3.927, 4.182, 22.286], [2.174, 0.343, 21.799], [9.279, 3.785, 14.978], [3.926, 5.548, 23.761], [5.829, 4.513, 18.224], [0.454, 9.082, 17.3], [4.035, 7.856, 14.25], [5.859, 0.677, 15.979], [4.348, 9.231, 15.715], [5.476, 6.389, 14.442], [4.085, 4.02, 16.431], [3.418, 2.909, 12.152], [1.064, 0.761, 14.062], [2.058, 7.349, 17.914], [5.871, 7.062, 17.687], [9.414, 10.412, 12.881], [0.442, 2.694, 14.414], [7.826, 9.284, 14.714], [2.333, 7.008, 14.007], [1.917, 5.391, 15.9], [7.295, 5.247, 13.356], [1.867, 3.863, 13.902], [1.239, 5.611, 12.259]]}, "structure_after_r2SCAN": {"cell_angstrom": [10.5, 10.5, 29.0], "elements": "O O Si O O O O Si O O O Si O O O Si O Si Si O O O O O O O Si O Si Si O O O Si O O Si O Si O Si O O O O Si O O Si O Si O O O O Si O O Si O O Si Si O O Si Si O Si Si O O O Hf O Hf O Hf Hf Hf Hf Hf O O O O O Hf O O O O O O O Hf O Hf O Hf O Hf O O Hf O Hf O Hf O O O Hf O O O O Hf O O O O O Hf O Hf Hf O O O Hf O Hf O O O O Hf O Hf O O O O Sr Zr Sr O O O Sr O O O O Zr O O Sr Sr O Sr", "tags": "011101100111100111110100110110010101000001100110000011000111101100001101111222121222221211121211222122211122121111222122121211211211111122222121111111111111111111", "positions_angstrom": [[8.967, 6.445, 8.229], [10.725, 9.033, 14.656], [9.335, 2.975, 11.164], [4.972, 6.756, 9.766], [9.405, 0.626, 8.115], [5.469, 7.391, 12.007], [9.34, 4.472, 10.327], [9.169, 3.607, 6.36], [5.308, 5.463, 5.402], [8.021, 2.845, 16.609], [7.398, 9.133, 12.093], [6.512, 8.258, 11.086], [2.856, 7.488, 11.085], [7.286, 8.563, 7.993], [1.901, 3.538, 7.642], [0.541, 10.022, 13.361], [9.555, 1.49, 10.462], [2.054, 4.278, 9.077], [8.905, 0.282, 9.557], [2.803, 9.771, 9.907], [4.008, 9.13, 7.482], [3.679, 4.645, 9.1], [6.119, 5.39, 7.834], [0.86, 5.498, 8.903], [3.835, 9.463, 12.542], [7.318, 0.609, 9.564], [3.455, 10.267, 8.478], [5.722, 3.006, 13.416], [2.749, 9.11, 11.428], [6.698, 5.622, 6.282], [3.082, 10.198, 5.32], [7.761, 2.932, 11.723], [2.336, 0.606, 7.654], [9.336, 8.074, 14.878], [7.866, 4.524, 5.935], [10.245, 3.18, 12.446], [9.377, 0.523, 6.488], [7.292, 7.122, 5.927], [1.704, 3.716, 6.04], [3.676, 7.601, 5.186], [1.979, 0.696, 6.059], [1.256, 9.335, 12.071], [5.638, 9.325, 10.251], [3.804, 6.419, 7.366], [4.608, 0.813, 9.0], [8.787, 4.246, 16.193], [5.622, 1.374, 11.348], [8.884, 2.026, 6.036], [8.414, 7.812, 8.904], [9.402, 3.874, 7.946], [4.685, 5.792, 8.557], [0.396, 0.261, 5.911], [1.764, 3.563, 10.445], [1.161, 3.089, 16.306], [2.661, 4.949, 5.477], [9.754, 5.168, 8.85], [0.123, 4.007, 5.678], [7.197, 0.868, 13.453], [6.596, 2.083, 12.495], [7.672, 5.279, 15.69], [7.553, 7.321, 10.24], [7.172, 8.71, 6.359], [8.068, 10.007, 13.244], [3.876, 5.226, 11.828], [8.358, 9.813, 5.99], [4.127, 9.036, 5.865], [3.829, 6.07, 5.784], [2.122, 2.226, 5.483], [4.23, 6.605, 11.215], [5.798, 0.418, 10.034], [5.762, 9.239, 5.693], [9.23, 9.119, 9.583], [7.874, 4.577, 20.029], [7.72, 3.133, 18.606], [2.564, 4.743, 18.089], [4.38, 9.61, 22.111], [0.879, 5.729, 23.591], [2.627, 1.773, 23.215], [4.339, 8.411, 17.441], [7.876, 4.366, 22.121], [6.135, 6.106, 19.524], [2.629, 7.026, 23.219], [9.618, 5.776, 21.64], [7.88, 8.174, 23.646], [9.616, 0.525, 21.628], [0.878, 8.172, 23.642], [4.408, 10.051, 20.024], [0.878, 4.363, 22.117], [7.8, 9.605, 19.928], [9.211, 7.798, 16.475], [9.699, 2.614, 18.914], [6.131, 8.496, 21.83], [5.755, 2.043, 18.31], [2.627, 5.775, 21.636], [9.474, 4.792, 17.607], [5.77, 5.706, 16.138], [7.876, 2.921, 23.644], [7.878, 9.612, 22.112], [9.625, 3.25, 21.828], [9.683, 5.751, 19.514], [9.627, 8.496, 21.827], [0.877, 9.611, 22.113], [7.873, 0.479, 23.586], [0.584, 7.068, 19.38], [7.895, 8.553, 17.994], [0.856, 9.884, 20.028], [9.624, 1.775, 23.214], [6.126, 3.249, 21.83], [2.574, 0.383, 19.432], [6.13, 5.778, 21.638], [0.926, 1.064, 18.326], [7.766, 1.593, 19.822], [1.084, 3.096, 18.267], [3.14, 10.032, 17.749], [4.38, 0.476, 23.584], [2.63, 3.246, 21.825], [0.878, 2.919, 23.637], [9.668, 0.619, 19.455], [6.125, 0.526, 21.626], [4.379, 8.17, 23.642], [4.434, 7.189, 19.363], [2.628, 8.496, 21.827], [8.058, 7.034, 19.334], [6.13, 7.025, 23.224], [6.246, 9.79, 17.774], [4.36, 3.612, 18.252], [6.126, 1.772, 23.214], [9.182, 10.102, 17.83], [4.53, 4.643, 19.977], [0.87, 0.478, 23.584], [6.189, 0.366, 19.507], [2.963, 2.322, 18.979], [2.47, 6.292, 19.381], [9.397, 6.931, 13.781], [4.167, 6.925, 16.073], [0.825, 4.509, 19.943], [7.875, 5.729, 23.602], [9.627, 7.026, 23.223], [4.375, 2.918, 23.644], [4.378, 4.362, 22.118], [2.625, 0.523, 21.632], [9.668, 4.067, 14.868], [4.378, 5.728, 23.593], [6.24, 4.682, 18.082], [0.869, 9.164, 17.188], [4.37, 7.928, 14.126], [5.894, 1.008, 15.852], [4.693, 9.353, 15.537], [5.849, 6.462, 14.289], [4.516, 4.093, 16.29], [3.515, 2.934, 12.049], [1.254, 0.861, 13.886], [2.491, 7.486, 17.769], [6.264, 7.233, 17.53], [9.55, 10.418, 12.804], [0.673, 2.791, 14.33], [8.086, 9.184, 14.628], [2.652, 7.083, 13.909], [2.327, 5.439, 15.754], [7.686, 5.277, 13.268], [2.068, 3.939, 13.756], [1.305, 5.774, 12.305]]}, "run_times": ["melt and quench of 2 cells with the learned potential PET-MAD, 64 runs (162 atoms): 3,407 to 6,170 s each on 4 vCPUs (AMD EPYC).", "r²SCAN relaxation, 128 runs (162 atoms): 111 to 1,262 s each on 16 vCPUs (AMD EPYC, Intel Xeon).", "HSE06 single point, 4 runs (162 atoms): 439 to 702 s each on 16 vCPUs (AMD EPYC)."]}